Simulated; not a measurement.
{"formula": "CrMn2Ru3", "space_group": "C2/c", "property": "Bader charges", "method": {"name": "r²SCAN, with Bader's analysis of the density", "program": "our DFT code", "known_error": "In our tests on over 100 crystals, our DFT code's and VASP's mean charges of an element differed by 0.01 e in the median, and by about 0.3 e at most, in perchlorates, where our DFT code's match a calculation with all the electrons."}, "notes": ["A Bader charge is not an oxidation state: in a salt it's usually smaller, and in an alloy it also counts how the atoms share the space.", "Our own script averages the atoms' charges, and gives any maximum of the density on a bond between two like atoms of a non-metal or metalloid to those atoms.", "Electrons between the atoms, as in an electride, count as an atom's unless the density has a maximum there.", "The remaining notes are on the crystal's structure and ground state.", "r²SCAN puts the magnetic metals Cr, Fe and Co too low in energy beside many of their compounds, so one that has been made can seem unstable, most of all where that element is among its competing phases.", "r²SCAN can give a metal moments that are too large, or that the real one lacks, and can choose the wrong order.", "r²SCAN's large moments on Mn made several metals' volumes over 5% too large in our tests."], "caution": "The crystal's structure or ground state is in some doubt; see the notes after the results.", "structure": {"cell": {"a": 13.351, "b": 5.34, "c": 4.658, "beta": 103.17}, "sites": [["Cr", "4e", 0, 0.1324, 0.25], ["Mn", "8f", 0.1674, 0.378, 0.534], ["Ru", "4e", 0, 0.631, 0.25], ["Ru", "8f", 0.1665, 0.1231, 0.022]], "relaxed_in": "r²SCAN", "starting_structure": "a calculated one from the Alexandria database"}, "values": {"mean_charges_e": {"Cr": 0.7, "Mn": 0.54, "Ru": -0.59}, "mean_basin_volumes_Å3": {"Cr": 10.5, "Mn": 10.8, "Ru": 16.2}}, "ground_state": {"method": "r²SCAN", "program": "our DFT code", "energy_above_hull_meV_per_atom": 126, "magnetic_order": "antiferromagnetic"}, "notes_on_the_results": {"notes": ["The remaining notes are on the crystal's structure and ground state.", "Against the structure on which the magnetic orders were first compared, the lowest one's relaxation strains the crystal by up to 1.9% and shifts atoms by up to 0.11 Å."]}, "run_times": {"this_property": ["Our DFT code, r²SCAN single point with Bader charges (12 atoms, 576 k-points, spin-polarised): 3.6 min on 16 vCPUs (Intel Xeon)."]}}